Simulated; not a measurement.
{"series": "Nb on Ge's site in different crystals, at a charge of +1, as a scatterer of heat", "what_changes": "the host, in order of its own conductivity", "about": "These values are gathered from the members' own records, and the series may have further members that aren't given here. A pair of members is compared in the methods that have both. The methods disagree on it if two put it in opposite orders, each by more than any stated margin, and it's otherwise too close to tell if one is within that margin. Signs are counted likewise. A percentage is null where the mean size is within the margin. Agreement between methods doesn't show that they're right.", "quantities": [{"quantity": "the thermal resistivity that 1e20 defects per cm³ add at 300 K, in m K/kW", "methods_and_checks": ["Each value is from VASP's force constants in that method, our T-matrix for one defect, and phono3py's Boltzmann equation, with our own sum over the three lowest branches. HSE06 and PBEsol take part of their force constants from r²SCAN, so the three aren't independent. Scattering by free carriers is left out, and for dopants that give them the measured added resistivity is typically four times r²SCAN's. For other impurities r²SCAN's is typically off by a factor of 1.6, either way. Both missed our pass mark of 1.5. Defects nearly always lower the conductivity, so the tally of signs says little here."], "members": [{"member": "Ge", "note": "It's rough in every method, for a reason that its own record gives. In r²SCAN the guest has moved 2.2 Å off the site of the Ge that it replaces, so it isn't a plain substitution, and is more like an interstitial beside a vacancy.", "r²SCAN": 19.7, "HSE06": 17.4, "PBEsol": 38.3}, {"member": "ordered SiGe", "note": "In r²SCAN the guest has moved 0.9 Å off the site of the Ge that it replaces, so it isn't a plain substitution.", "r²SCAN": 13.6, "HSE06": 12.8, "PBEsol": 14.0}], "agreement": {"all methods": {"on_each_member's_sign": {"agree": 2, "disagree": 0}, "on_each_pair's_order": {"agree": 1, "disagree": 0}}, "HSE06 against r²SCAN": {"on_each_member's_sign": {"agree": 2, "disagree": 0}, "on_each_pair's_order": {"agree": 1, "disagree": 0}, "mean_difference": -1.55, "mean_absolute_difference_as_percent_of_the_mean_size": 9.3, "mean_absolute_difference_in_changes_between_members_as_percent_of_their_mean_size": 24.6}, "PBEsol against r²SCAN": {"on_each_member's_sign": {"agree": 2, "disagree": 0}, "on_each_pair's_order": {"agree": 1, "disagree": 0}, "mean_difference": 9.5, "mean_absolute_difference_as_percent_of_the_mean_size": 57.1, "mean_absolute_difference_in_changes_between_members_as_percent_of_their_mean_size": 298.4}}}, {"quantity": "the fall in the conductivity, as a mean over directions, at 300 K with 1e20 defects per cm³, in per cent", "methods_and_checks": ["Each value is from VASP's force constants in that method, our T-matrix for one defect, and phono3py's Boltzmann equation, with our own sum over the three lowest branches. HSE06 and PBEsol take part of their force constants from r²SCAN, so the three aren't independent. Scattering by free carriers is left out, and for dopants that give them the measured added resistivity is typically four times r²SCAN's. For other impurities r²SCAN's is typically off by a factor of 1.6, either way. Both missed our pass mark of 1.5. Defects nearly always lower the conductivity, so the tally of signs says little here."], "members": [{"member": "Ge", "note": "It's rough in every method, for a reason that its own record gives. In r²SCAN the guest has moved 2.2 Å off the site of the Ge that it replaces, so it isn't a plain substitution, and is more like an interstitial beside a vacancy.", "r²SCAN": 53.2, "HSE06": 52.5, "PBEsol": 65.0}, {"member": "ordered SiGe", "note": "In r²SCAN the guest has moved 0.9 Å off the site of the Ge that it replaces, so it isn't a plain substitution.", "r²SCAN": 63.4, "HSE06": 63.0, "PBEsol": 60.1}], "agreement": {"margin": 1.0, "all methods": {"on_each_member's_sign": {"agree": 2, "disagree": 0}, "on_each_pair's_order": {"agree": 0, "disagree": 1}}, "HSE06 against r²SCAN": {"on_each_member's_sign": {"agree": 2, "disagree": 0}, "on_each_pair's_order": {"agree": 1, "disagree": 0}, "mean_difference": -0.55, "mean_absolute_difference_as_percent_of_the_mean_size": 0.9, "mean_absolute_difference_in_changes_between_members_as_percent_of_their_mean_size": 2.9}, "PBEsol against r²SCAN": {"on_each_member's_sign": {"agree": 2, "disagree": 0}, "on_each_pair's_order": {"agree": 0, "disagree": 1}, "mean_difference": 4.25, "mean_absolute_difference_as_percent_of_the_mean_size": 13.0, "mean_absolute_difference_in_changes_between_members_as_percent_of_their_mean_size": 148.0}}}, {"quantity": "the guest's mean stiffness against being moved alone, as a change in per cent from that of the atom that it replaces", "methods_and_checks": ["Each value is from VASP's force constants in that method, our T-matrix for one defect, and phono3py's Boltzmann equation, with our own sum over the three lowest branches. HSE06 and PBEsol take part of their force constants from r²SCAN, so the three aren't independent. Scattering by free carriers is left out, and for dopants that give them the measured added resistivity is typically four times r²SCAN's. For other impurities r²SCAN's is typically off by a factor of 1.6, either way. Both missed our pass mark of 1.5."], "members": [{"member": "Ge", "note": "It's rough in every method, for a reason that its own record gives. In r²SCAN the guest has moved 2.2 Å off the site of the Ge that it replaces, so it isn't a plain substitution, and is more like an interstitial beside a vacancy.", "r²SCAN": 13.0, "HSE06": 16.0, "PBEsol": 20.0}, {"member": "ordered SiGe", "note": "In r²SCAN the guest has moved 0.9 Å off the site of the Ge that it replaces, so it isn't a plain substitution.", "r²SCAN": 9.0, "HSE06": 7.0, "PBEsol": 13.0}], "agreement": {"margin": 2.0, "all methods": {"on_each_member's_sign": {"agree": 2, "disagree": 0}, "on_each_pair's_order": {"agree": 1, "disagree": 0}}, "HSE06 against r²SCAN": {"on_each_member's_sign": {"agree": 2, "disagree": 0}, "on_each_pair's_order": {"agree": 1, "disagree": 0}, "mean_difference": 0.5, "mean_absolute_difference_as_percent_of_the_mean_size": 22.7, "mean_absolute_difference_in_changes_between_members_as_percent_of_their_mean_size": 125.0}, "PBEsol against r²SCAN": {"on_each_member's_sign": {"agree": 2, "disagree": 0}, "on_each_pair's_order": {"agree": 1, "disagree": 0}, "mean_difference": 5.5, "mean_absolute_difference_as_percent_of_the_mean_size": 50.0, "mean_absolute_difference_in_changes_between_members_as_percent_of_their_mean_size": 75.0}}}]}